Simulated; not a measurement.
{"formula": "Ta", "space_group": "Im-3m", "property": "dilute substitutional solute", "of": {"solute": "Y"}, "method": {"name": "r²SCAN supercell, relaxed in a fixed cell and corrected for its strain", "program": "dft", "known_error": "In pure non-magnetic metals, plain r²SCAN missed 22 measured heats of solution by 0.13 eV on average and up to 0.5, 32 changes of volume by 0.6 Å³ and up to 3.8, with transition metals' the worst, and 18 bindings with a vacancy by 0.07 eV and up to 0.2, and all three heats at saturation were 0.3 to 0.7 eV too high."}, "notes": ["One atom of Y took the place of one of Ta in a supercell of 54 atoms that repeats every 9.9 Å, and the atoms were relaxed in the fixed cell.", "No site between the atoms was calculated. Each relaxation kept its starting symmetry, so a lower form with less would have been missed. Zero-point motion and the entropy of vibrations are left out.", "The values leave out spin–orbit coupling.", "The remaining notes are on the crystal's structure and ground state.", "A real form can lie above another if it is made at high pressure or temperature. DFT can also misrank two forms, as r²SCAN puts rutile above anatase, and hcp Co above bcc."], "caution": "The crystal's structure or ground state is in some doubt; see the notes after the results.", "values": {"replaces": "Ta", "heat_of_solution_from_its_element_eV": 2.13, "heat_of_solution_at_saturation_eV": 2.13, "change_of_volume_Å3_per_solute_atom": 8.6, "strongest_binding_with_a_neighbouring_vacancy_eV": 1.07}, "structure": {"cell": {"a": 3.305}, "sites": [["Ta", "2a", 0, 0, 0]], "relaxed_in": "r²SCAN", "starting_structure": "a measured one from the Crystallography Open Database"}, "ground_state": {"method": "r²SCAN", "program": "dft", "energy_above_hull_meV_per_atom": 9, "magnetic_order": "none"}, "notes_on_the_results": {"notes": ["Its heat of solution is 2.13 eV, counted from hcp Y (space group P6_3/mmc, ferromagnetic in r²SCAN, unlike the real metal; the moments lower it by about 40 meV per atom). None of the compounds of Y that were calculated would form first, so the heat at saturation is the same. The higher that is, the less dissolves.", "Relaxing moves the nearest atoms: 14 Ta by 0.08 Å outwards on average. By the cell's stress and the host's bulk modulus, each atom of Y would swell the crystal by 8.6 Å³, or 47% of a mean atom's volume. For the fixed cell's strain, 0.03 eV has been taken off its energy there. No moment was put on the solute.", "Its binding energy with a vacancy of Ta at 2.86 Å is 1.07 eV, so they attract. There the Y moves 0.69 Å towards the empty site, which is 24% of the way. With other neighbours it is −0.04 eV for Ta at 3.30 Å. Each is counted from the solute and the vacancy in cells of their own, with every cell corrected for its strain.", "The remaining notes are on the crystal's structure and ground state.", "The crystal lies 9 meV per atom above another structure of this formula, a measured one (COD 2105715) in space group P-42_1m."]}, "run_times": {"this_property": ["Choice of a supercell: 4 s on 16 vCPUs (Intel Xeon).", "r²SCAN single point, 3 runs (1 atom, 6,912 k-points): 4 to 5 s each on 4 vCPUs (AMD EPYC), summing to 14 s.", "r²SCAN single point, 8 runs: from 22 s (54 atoms, 128 k-points) to 89 s (53 atoms, 128 k-points) on 16 vCPUs (AMD EPYC), summing to 6.7 min.", "r²SCAN relaxation in a fixed cell, 8 runs (3×3×3 k-mesh): from 13 s (54 atoms, 3 steps) to 87 s (53 atoms, 10 steps) on 16 vCPUs (AMD EPYC), summing to 5.2 min.", "Together these used 3.2 vCPU-hours.", "Its runs, timed or not, include those on the perfect crystal, but not any shared ones behind its elements' energies and its competing phases."]}}